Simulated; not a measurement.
{"formula": "CoNi2PdN", "space_group": "P4/mmm", "property": "optical response and colour of a metal", "method": {"name": "r²SCAN", "program": "dft", "known_error": "In our tests on 21 metals, its reflectance near 633 nm missed the measured one by 4 percentage points in the median, but by 19 to 28 in copper, TiN and AuAl₂, and in an earlier test by 38 in VN."}, "notes": ["The spectrum is that of independent particles, without local fields or spin–orbit coupling. The free electrons' damping isn't calculated, but taken as 0.1 eV. The transitions between bands are smeared by 0.1 eV, and their lifetimes, which would smooth peaks and dips, are left out.", "A reflectance is a flat surface's at normal incidence, and the colour is that of its mirror reflection in daylight. They and ε are means over polarisations. The film is free-standing and has that mean ε, and the sunlight is AM1.5G. The sphere is far smaller than the wavelength, and a value for a range is a mean over photon energy. The dip is the lowest clear local minimum from 390 to 750 nm, and its place is only rough.", "These are the figures of the magnetic order that is given, and can change much with that order. The plasma energy and colour can be far off if the moments are false.", "The lowest plasmon is taken as the first energy at which ε₁ rises through zero with an ε₂ under 2, or under 5 if that zero is sharp.", "The remaining notes are on the crystal's structure and ground state.", "r²SCAN can give a metal moments that are too large, or that the real one lacks, and can choose the wrong order."], "values": {"unscreened_plasma_energy_of_free_electrons_eV": 3.6, "least_unscreened_plasma_energy_over_polarisations_eV": 3.49, "polarisation_of_plasmon_and_onset": "none, as they are those of the mean ε", "lowest_plasmon_eV": null, "interband_onset_eV": null, "reflectance_percent": {"450 nm": 41, "550 nm": 50, "633 nm": 54, "650 nm": 54}, "permittivity_at_633_nm": {"ε1": -2.9, "ε2": 16}, "dip_in_reflectance": {"wavelength_nm": 410, "reflectance_percent": 38}, "interband_ε2": {"0.5 eV": 62, "0.75 eV": 41, "1 eV": 29, "1.25 eV": 25, "1.5 eV": 26, "2 eV": 16, "3 eV": 10, "5 eV": 8.4}, "plasmonic_quality_−ε1/ε2_at_633_nm": 0.18, "colour_CIELAB": {"L*": 76, "a*": 1, "b*": 9, "C*": 10}, "sunlight_absorbed_by_an_opaque_piece_percent": 44, "daylight_through_a_10_nm_film_percent": 33, "width_of_hyperbolic_range_eV": 0.0, "absorption_of_a_small_sphere_in_water_um2_per_um3": {"400 to 700 nm": 19, "700 to 1350 nm": 5.9}, "mean_interband_ε2_from_800_to_2500_nm": 34}, "structure": {"cell": {"a": 3.796, "c": 3.741}, "sites": [["Co", "1a", 0, 0, 0], ["Ni", "2e", 0, 0.5, 0.5], ["Pd", "1c", 0.5, 0.5, 0], ["N", "1b", 0, 0, 0.5]], "relaxed_in": "r²SCAN", "starting_structure": "a calculated one from the Alexandria database"}, "ground_state": {"method": "r²SCAN", "program": "dft", "energy_above_hull_meV_per_atom": 1, "magnetic_order": "ferromagnetic"}, "notes_on_the_results": {"notes": ["The free electrons' plasma energy is 3.60 eV (3.7 across c and 3.5 along c). The mean ε₁ first rises through zero at 1.32 eV, but with an ε₂ of 27 that is too damped to count as a plasmon. The mean ε has no plasmon up to 24 eV.", "Up to 8 eV, the mean ε₂ of the transitions between bands has a local peak of 12 at 4.0 eV. It is already over 1 at 0.3 eV, the lowest energy that is looked at, so no onset is given.", "At 633 nm, by axis, ε is −4.6 + 18i across c and 0.53 + 14i along c. Depending on the polarisation, it reflects 57% across c and 47% along c, a contrast of 11 points by the unrounded values.", "The absorption of a small sphere of it in water has no strong, clear peak between 0.5 and 5 eV, but rises to 62 μm² per μm³ by 5 eV. The sphere's plasmon needs ε₁ near −3.5 and a small ε₂.", "From 1.91 eV to 2.77 eV, ε₁ is negative for one polarisation and positive for another, and that is the widest of several such stretches. But to count as hyperbolic it has to be larger in size than ε₂ in both, and no such range is 0.05 eV wide. Within that stretch it comes nearest at 2.24 eV, where ε is −3.9 + 12i across c and 2.1 + 13i along c."]}, "run_times": {"this_property": ["r²SCAN single point with independent-particle optics (5 atoms, 1,568 k-points, 392-point k-mesh for the optics, 79 bands, k·p interpolation between the k-points, spin-polarised): 78 s on 4 vCPUs (AMD EPYC)."]}}